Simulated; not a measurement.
{"formula": "Sr3IrAu", "space_group": "C2/m", "property": "Mössbauer parameters", "of": {"nucleus": "193Ir"}, "method": {"name": "r²SCAN", "program": "dft", "known_error": "These runs use the DFT code's usual PAW data, as the ground state did."}, "notes": ["The hyperfine field rests on the calculated magnetic order, leaves out its orbital and dipolar parts, which can be as large, and isn't given as a value. It has hardly been tested at this nucleus, and may be several times off.", "Spin–orbit coupling is left out, which can move the gradients at and beside Ir and Au. In our tests it moved some heavy elements' by next to nothing, and Bi's in Bi₂Se₃ by over half.", "The gradients are those of the magnetic state, whose order, uneven filling of the orbitals or slight distortion can give a site a gradient or an asymmetry that the structure's symmetry forbids."], "caution": "The crystal's structure or ground state is in some doubt; see the notes after the results.", "values": {"sites": {"Ir": {"isomer_shift_mm_per_s": 2.26, "quadrupole_splitting_mm_per_s": 0.96, "Vzz_1e21_V_per_m2": 5.72, "asymmetry": 0.76, "Vzz_axis": "at 80° to its shortest bond (to Ir)", "contact_hyperfine_field_T": null}}}, "structure": {"cell": {"a": 17.073, "b": 4.45, "c": 8.796, "beta": 92.83}, "sites": [["Sr", "4i", 0.0631, 0, 0.1816], ["Sr", "4i", 0.2383, 0, 0.8132], ["Sr", "4i", 0.3959, 0, 0.4292], ["Ir", "4i", 0.2274, 0, 0.4631], ["Au", "4i", 0.3994, 0, 0.0673]], "relaxed_in": "r²SCAN", "starting_structure": "a calculated one from the Alexandria database"}, "ground_state": {"method": "r²SCAN", "program": "dft", "energy_above_hull_meV_per_atom": 69, "magnetic_order": "antiferromagnetic", "kind_of_order_is_decided_in_this_method": false}, "notes_on_the_results": {"notes": ["The parameters are for atoms at rest. Velocities are for the γ ray of 73 keV. The splitting has the sign of eQVzz, for the ground level's tabulated quadrupole moment Q of +751 mb (Stone, IAEA, INDC(NDS)-0833, 2021).", "At Ir the calculation gives a contact hyperfine field of size 5.1 T.", "The isomer shift is against Ir metal, from the density at the nucleus by a straight line that is fitted to the measured shifts of 7 sites. So few sites make the known error itself unsure, and five of them are complex ions, which we calculated in salts of our own choice.", "The remaining notes are on the crystal's structure and ground state.", "The magnetic order is undecided, since the lowest states are too close to rank with confidence. DFT often gives a metal weak moments that the real one lacks, so this one's may not be real.", "Spin–orbit coupling takes the ground state's largest spin moment from 0.26 to 0.17 μB."]}, "run_times": {"this_property": ["r²SCAN single point with electric field gradients (20 atoms, 300 k-points, spin-polarised): 4.4 min on 16 vCPUs (Intel Xeon).", "r²SCAN single point with electric field gradients on a coarser k-mesh as a check (20 atoms, 150 k-points, spin-polarised): 4.5 min on 16 vCPUs (Intel Xeon).", "Together these used 2.4 vCPU-hours."]}}